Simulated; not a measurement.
{"formula": "Pa2TeO8", "space_group": "C2/m", "property": "band gap under pressure", "method": {"name": "r²SCAN, from cells of slightly less and more volume with the shape and atoms relaxed, at 0 K", "program": "dft", "known_error": "In our tests of r²SCAN on nine mostly stiff crystals without moments, the gap's dE/d ln V was on average 1.0 eV from the measured one and its dE/dP 7 meV per GPa, though a soft crystal's error per GPa can be many times that."}, "notes": ["The slopes leave out spin–orbit coupling, which can change them.", "The remaining notes are on the crystal's structure and ground state.", "Few compounds of Pa have been made, so a missing competing phase is likelier than usual.", "Where empty 5f levels set the gap, that in r²SCAN can be far narrower than a hybrid functional's, and we haven't tested it against measurement."], "caution": "Some of these results are doubtful; see the notes after them.", "values": {"gap_slope_with_pressure_meV_per_GPa": 13.8, "gap_slope_with_log_volume_eV": -2.06, "least_direct_gap_slope_with_log_volume_eV": null, "hydrostatic_bulk_modulus_GPa": 150}, "structure": {"cell": {"a": 9.177, "b": 7.05, "c": 4.637, "beta": 108.8}, "sites": [["Pa", "4i", 0.3361, 0, 0.6558], ["Te", "2a", 0, 0, 0], ["O", "4i", 0.1319, 0, 0.7634], ["O", "4i", 0.4229, 0, 0.2038], ["O", "8j", 0.1358, 0.1868, 0.2571]], "relaxed_in": "r²SCAN", "starting_structure": "a calculated one from the Alexandria database"}, "ground_state": {"method": "r²SCAN", "program": "dft", "energy_above_hull_meV_per_atom": 0, "band_gap_eV": 2.55, "band_gap_with_spin_orbit_eV": 2.56, "magnetic_order": "none"}, "notes_on_the_results": {"notes": ["With 2% less and more volume (steps of 0.02 in ln V), and the shape and atoms relaxed, the pressure changes by +3.36 and −2.63 GPa, which is a bulk modulus of 150 GPa. Each 1% of volume changes a by 0.19%, b by 0.30% and c by 0.63%, and the angles too.", "The r²SCAN gap changes by +48 meV when squeezed and by −35 meV when stretched, so dE/d ln V is −2.06 eV and dE/dP is 13.8 meV per GPa.", "The least direct gap changes by +26 meV when squeezed and by −3 meV when stretched. Those make no single slope. The squeezed side alone gives a dE/d ln V of −1.32 eV and the stretched side −0.16, and neither counts as a result."]}, "run_times": {"this_property": ["r²SCAN relaxation in a fixed cell, 7 runs (11 atoms, 288 k-points): from 14 s (3 steps) to 23 s (6 steps) on 16 vCPUs (Intel Xeon), summing to 2.1 min.", "r²SCAN single point with band energies, 3 runs (11 atoms, 75 k-points, bands at 67 k-points): 13 to 14 s each on 4 vCPUs (Intel Xeon), summing to 41 s.", "Together these used 37 vCPU-minutes."]}}